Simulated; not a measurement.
{"formula": "VCoB3", "space_group": "Cmcm", "property": "optical response and colour of a metal", "method": {"name": "r²SCAN", "program": "dft", "known_error": "In our tests on 21 metals, its reflectance near 633 nm missed the measured one by 4 percentage points in the median, but by 19 to 28 in copper, TiN and AuAl₂, and in an earlier test by 38 in VN."}, "notes": ["The spectrum is that of independent particles, without local fields or spin–orbit coupling. The free electrons' damping isn't calculated, but taken as 0.1 eV. The transitions between bands are smeared by 0.1 eV, and their lifetimes, which would smooth peaks and dips, are left out.", "A reflectance is a flat surface's at normal incidence, and the colour is that of its mirror reflection in daylight. They and ε are means over polarisations. The film is free-standing and has that mean ε, and the sunlight is AM1.5G. The sphere is far smaller than the wavelength, and a value for a range is a mean over photon energy.", "The lowest plasmon is taken as the first energy at which ε₁ rises through zero with an ε₂ under 2, or under 5 if that zero is sharp."], "values": {"unscreened_plasma_energy_of_free_electrons_eV": 3.6, "least_unscreened_plasma_energy_over_polarisations_eV": 2.7, "polarisation_of_plasmon_and_onset": "along c", "lowest_plasmon_eV": null, "interband_onset_eV": null, "reflectance_percent": {"450 nm": 53, "550 nm": 51, "633 nm": 55, "650 nm": 56}, "permittivity_at_633_nm": {"ε1": 1.8, "ε2": 25}, "interband_ε2": {"0.5 eV": 45, "0.75 eV": 46, "1 eV": 33, "1.25 eV": 29, "1.5 eV": 33, "2 eV": 24, "3 eV": 16, "5 eV": 10}, "colour_CIELAB": {"L*": 77, "a*": 2, "b*": -1, "C*": 2}, "sunlight_absorbed_by_an_opaque_piece_percent": 43, "daylight_through_a_10_nm_film_percent": 21, "width_of_hyperbolic_range_eV": 0.0, "absorption_of_a_small_sphere_in_water_um2_per_um3": {"400 to 700 nm": 13, "700 to 1350 nm": 4.2}, "mean_interband_ε2_from_800_to_2500_nm": 37}, "structure": {"cell": {"a": 2.989, "b": 17.372, "c": 2.965}, "sites": [["V", "4c", 0, 0.0747, 0.25], ["Co", "4c", 0, 0.7959, 0.25], ["B", "4c", 0, 0.3751, 0.25], ["B", "4c", 0, 0.475, 0.25], ["B", "4c", 0, 0.6796, 0.25]], "relaxed_in": "r²SCAN", "starting_structure": "a calculated one from the Materials Project"}, "ground_state": {"method": "r²SCAN", "program": "dft", "energy_above_hull_meV_per_atom": 0, "magnetic_order": "none"}, "notes_on_the_results": {"notes": ["The free electrons' plasma energy is 3.60 eV (3.9 along a, 2.7 along b and 4.1 along c). The plasmon is given for light polarised along c, where the crystal conducts best. That polarisation's ε₁ first rises through zero at 0.82 eV, but with an ε₂ of 31 that is too damped to count as a plasmon. That polarisation has no plasmon up to 24 eV.", "For light polarised along c, the ε₂ of the transitions between bands is already over 1 at 0.3 eV, the lowest energy that is looked at, so no onset is given.", "At 633 nm, by axis, ε is 4.2 + 36i along a, −1.6 + 21i along b and 2.8 + 18i along c. Depending on the polarisation, it reflects 61% along a, 56% along b and 49% along c, a contrast of 12 points.", "The absorption of a small sphere of it in water has no strong, clear peak between 0.5 and 5 eV, but rises to 47 μm² per μm³ by 5 eV. The sphere's plasmon needs ε₁ near −3.5 and a small ε₂.", "From 2.54 eV to 5.54 eV, ε₁ is negative for one polarisation and positive for another, and that is the widest of several such stretches. But to count as hyperbolic it has to be larger in size than ε₂ in both, and no such range is 0.05 eV wide. Within that stretch it comes nearest at 3.15 eV, where ε is −4.8 + 17i along a, 2.7 + 9.6i along b and −1.4 + 14i along c."]}, "run_times": {"this_property": ["r²SCAN single point with independent-particle optics (10 atoms, 768 k-points, 49 empty bands): 13 min on 4 vCPUs (AMD EPYC)."]}}